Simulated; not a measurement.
{"formula": "KCdAuS2", "space_group": "P2/c", "property": "Bader charges", "method": {"name": "r²SCAN+rVV10, with Bader's analysis of the density", "program": "our DFT code", "known_error": "In our tests on over 100 crystals, our DFT code's and VASP's mean charges of an element differed by 0.01 e in the median, and by about 0.3 e at most, in perchlorates, where our DFT code's match a calculation with all the electrons."}, "notes": ["A Bader charge is not an oxidation state: in a salt it's usually smaller, and in an alloy it also counts how the atoms share the space.", "Our own script averages the atoms' charges, and gives any maximum of the density on a bond between two like atoms of a non-metal or metalloid to those atoms.", "The values leave out spin–orbit coupling.", "The remaining notes are on the crystal's structure and ground state.", "The gap in r²SCAN+rVV10 is typically 20 to 30% too narrow, by our tests."], "values": {"mean_charges_e": {"K": 0.83, "Cd": 0.92, "Au": -0.05, "S": -0.85}, "mean_basin_volumes_Å3": {"K": 21.4, "Cd": 17.7, "Au": 27.1, "S": 30.1}}, "structure": {"cell": {"a": 6.942, "b": 5.312, "c": 7.097, "beta": 104.9}, "sites": [["K", "2e", 0, 0.3026, 0.25], ["Cd", "2f", 0.5, 0.9847, 0.25], ["Au", "2b", 0.5, 0.5, 0], ["S", "4g", 0.2563, 0.192, 0.9467]], "relaxed_in": "r²SCAN+rVV10", "starting_structure": "a calculated one from the Alexandria database"}, "ground_state": {"method": "r²SCAN+rVV10", "program": "our DFT code", "energy_above_hull_meV_per_atom": 6, "magnetic_order": "none"}, "run_times": {"this_property": ["Our DFT code, r²SCAN+rVV10 single point with Bader charges (10 atoms, 168 k-points): 10 s on 16 vCPUs (Intel Xeon)."]}}